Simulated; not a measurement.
{"formula": "CrFe5Ir6", "space_group": "Immm", "property": "magnetic ground state among collinear orders", "method": {"name": "r²SCAN", "program": "dft", "known_error": "On metals of V to Ni other than oxides and halides in our tests, it told rightly whether a magnet has a net moment or is an antiferromagnet in 82 of 96, made strong magnets' net moments 14% too large on average, and gave moments to 13 of 22 that have no magnetic order. Its competing phases and elements may have used any of our builds. Put on one zero, their energies agreed within 0.13 meV per atom in nine of ten, but about one magnetic run in fifty ended in another state."}, "notes": ["The moments are spins alone, and a site's is that within a sphere whose radius is about 0.4 of its atom's shortest bond.", "A label such as Fe1 counts that element's sites, in the structure's order.", "The values with spin–orbit coupling rest on a further run, with no atom moved and the spins started along c. All the others leave it out.", "r²SCAN puts the magnetic metals Cr, Fe and Co too low in energy beside many of their compounds, so one that has been made can seem unstable, most of all where that element is among its competing phases.", "Plain r²SCAN's moments in the antiferromagnetic metals that we tested were about right where the measured ones are large, but 1 to 2 μB too high where those are about 2 μB or less. Plain r²SCAN also gives moments, small or large, to many metals that have no magnetic order."], "caution": "Some of these results are doubtful; see the notes after them.", "structure": {"cell": {"a": 3.953, "b": 6.877, "c": 11.83}, "sites": [["Cr", "2a", 0, 0, 0], ["Fe", "2d", 0.5, 0, 0.5], ["Fe", "4i", 0, 0, 0.33], ["Fe", "4j", 0.5, 0, 0.1618], ["Ir", "4h", 0, 0.2462, 0.5], ["Ir", "8l", 0, 0.253, 0.167]], "relaxed_in": "r²SCAN", "starting_structure": "a calculated one from the Alexandria database"}, "values": {"magnetic_order": "antiferromagnetic", "kind_of_order_is_decided_in_this_method": true, "net_moment_μB_per_formula_unit": 0.0, "site_moments_μB": {"Cr": [2.56, -2.56], "Fe1": [3.27, -3.27], "Fe2": [3.22, -3.22], "Fe3": [3.23, -3.23]}, "with_spin_orbit": {"sizes_of_spin_moments_μB": {"Cr": 2.56, "Fe": 3.22}}, "without_it_on_the_same_k_points": {"sizes_of_spin_moments_μB": {"Cr": 2.56, "Fe": 3.24}}, "list_of_orders": [{"order": "spins opposed in all of the Cr–Fe3 pairs at 2.73 Å, none of the Fe2–Fe3 pairs at 2.86 Å, none of the Fe1–Fe2 pairs at 2.91 Å and none of the Cr–Fe1 pairs at 3.38 Å", "energy_meV_per_magnetic_atom": -67}, {"order": "the ground state's order (spins opposed in half of the Cr–Fe3 pairs at 2.73 Å, half of the Fe2–Fe3 pairs at 2.86 Å, half of the Fe1–Fe2 pairs at 2.91 Å and all of the Cr–Fe1 pairs at 3.38 Å)", "energy_meV_per_magnetic_atom": -65}, {"order": "spins opposed in all of the Cr–Fe3 pairs at 2.73 Å, all of the Fe2–Fe3 pairs at 2.86 Å, all of the Fe1–Fe2 pairs at 2.91 Å and all of the Cr–Fe1 pairs at 3.38 Å", "energy_meV_per_magnetic_atom": -62}, {"order": "Cr opposed to Fe (spins opposed in all of the Cr–Fe3 pairs at 2.73 Å, none of the Fe2–Fe3 pairs at 2.86 Å, none of the Fe1–Fe2 pairs at 2.91 Å and all of the Cr–Fe1 pairs at 3.38 Å)", "energy_meV_per_magnetic_atom": 0}]}, "ground_state": {"method": "r²SCAN", "program": "dft", "energy_above_hull_meV_per_atom": 28}, "notes_on_the_results": {"notes": ["By their coarse meshes of k-points, the list's energies can be several meV off.", "Spins are opposed in half of the Cr–Fe3 pairs at 2.75 Å and in half of the Fe2–Fe3 pairs at 2.80 Å.", "This is the lowest state found from 42 collinear starts. The list's distances and energies, per Cr or Fe atom, are from rougher runs with fewer k-points, on the structure relaxed from parallel spins. With the two compared states relaxed and with the full k-points, this state lies 93 meV per Cr or Fe atom below the state that parallel spins led to. The order that is lowest in the list ends 17.6 meV per Cr or Fe atom above this one. Some spins of a parallel start turned over by themselves, so there is no relaxed parallel state to compare with. The list leaves out further states, from −57 up.", "In its magnetic order, a distortion shifts atoms by up to 0.06 Å, which is averaged out in the structure that is given."]}}